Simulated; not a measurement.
{"material": "amorphous La₀.₉Ca₀.₁O₁.₄₅ on Si", "family": "amorphous insulators on silicon, germanium and other cubic channels", "design": {"channel": "Si", "host": "La", "guest": "Ca", "share": 0.1, "nitrogen": 0}, "what": "one periodic stack of amorphous La₀.₉Ca₀.₁O₁.₄₅ and Si(001), with two interfaces", "formula": "Ca4La36O74Si88", "method": "A stack is periodic, with two abrupt interfaces on Si(001), and has no native oxide, interlayer, hydrogen or fixed charge. The insulator has just enough extra anions to take the electrons of the faces' cut bonds. The insulator was melted and quenched between the faces by the learned potential PET-MAD, with every mass set to 25 u, under restraints that keep the channel whole, its back bonds free of anions, the anions apart and the film unpolarised. Then r²SCAN relaxed it for up to about eight steps at one k-point, with the channel's inner planes held, and lined up the two sides by the potentials at their atoms. The insulator's edges are medians over 6 cells of the glass alone, which PET-MAD quenched and r²SCAN relaxed. They are from PBE0 with 1/ε∞ of exact exchange, in one snapshot of PET-MAD's zero-point and 300 K vibrations. The channel's edges are HSE06's at r²SCAN's lattice, with the valence edge raised as spin–orbit coupling raises r²SCAN's. The code is our DFT code, but for the channel's lattice and spin–orbit shift and the glass's ε∞, which are VASP's.", "check_against_measurements": {"summary": "This method failed its check, against internal photoemission from one group on 12 channels and photoemission from seven groups on silicon. Between channels, a change in the insulator's conduction edge over the channel's valence edge was 0.68 eV off (root mean square), where 0.5 was allowed and predicting no change gives 0.70. A change of insulator was 0.69 eV off for electrons, against 0.64, and 0.87 for holes, against 0.92. Without silica, both were about twice as far off as predicting no change. Against internal photoemission, the conduction edges of insulators other than silica lay 0.5 eV too low on silicon, on average, and 0.5 eV too high on germanium. Barriers for holes were 0.7 eV too high on average, and Al₂O₃'s and HfO₂'s on silicon 0.9 to 2.3 eV too high. Nine of the alloy channels weren't compared, SiGe among them. The channel's gap, which the barrier for electrons subtracts, is unchecked, as are the density, the permittivity and the bonds.", "properties": {}}, "caveats": ["The potential feels no long-range field, and it sets where the ions near the interface end up, and so the interface's dipole. Melting eight pairs again in r²SCAN moved their mean barriers by up to 0.7 eV, and the standard errors leave that out.", "A stack has a gap if r²SCAN gives it over 0.3 eV at its one k-point. The others are averaged in, and the mean is unsound if they are the majority.", "By our own rule, a cell is partly crystallised if its cations' strongest Bragg peak is over half a perfect crystal's. Glassy ones have 0.15 to 0.4 of it, and some lie between.", "The hybrid's gaps of these glasses can miss those of real films by about 2 eV either way. Silica's is 9.9 eV against a measured 8.9 (Afanas'ev and Stesmans, 2000)."], "against_photoemission": "This very pair wasn't compared. In the check's AlLaO₃ on Si, the insulator's conduction edge over the channel's valence edge is within 0.1 eV of one group's measured value, and the barrier for holes is 0.36 eV above what follows from that group's gap of the insulator. In the check's LaLuO₃ on Si, the insulator's conduction edge over the channel's valence edge is 0.12 eV below one group's measured value, and the barrier for holes is 0.21 eV above what follows from that group's gap of the insulator. In the check's LaScO₃ on Si, the insulator's conduction edge over the channel's valence edge is 0.18 eV below one group's measured value, and the barrier for holes is within 0.1 eV of what follows from that group's gap of the insulator. This design may miss by another amount.", "this_stack": {"electron_barrier_ev": 1.38, "hole_barrier_ev": 2.266, "r2scan_gap_at_one_k_point_ev": 1.232}, "mean_of_all_stacks": {"electron_barrier_ev": 1.437, "hole_barrier_ev": 2.209, "percent_with_a_gap": 100.0}, "partly_crystallised": false, "strongest_bragg_peak_of_the_cations": 0.38, "mean_atom_of_the_channel_faces": {"bonds_to_insulator_anions": 2.0, "bonds_to_insulator_cations": 0.0, "bonds_along_the_face": 0.0, "share_with_under_four_bonds": 0.0}, "largest_force_left_ev_angstrom": 0.289, "quench_ps": 14.1, "structure_from_learned_potential": {"lattice_angstrom": [[10.88, 0.0, 0.0], [0.0, 10.88, 0.0], [0.0, 0.0, 31.966]], "sites_fractional": [["Si", 0.992, 0.975, 0.4277], ["Si", 0.2755, 0.2707, 0.4271], ["Si", 0.985, 0.4788, 0.4276], ["Si", 0.275, 0.7649, 0.422], ["Si", 0.4774, 0.9833, 0.4243], ["Si", 0.7704, 0.2666, 0.4303], ["Si", 0.4826, 0.4846, 0.4215], ["Si", 0.785, 0.7629, 0.4295], ["Si", 0.1282, 0.3733, 0.3851], ["Si", 0.3744, 0.1263, 0.3822], ["Si", 0.1269, 0.8717, 0.3823], ["Si", 0.3782, 0.6249, 0.3795], ["Si", 0.6302, 0.371, 0.3845], ["Si", 0.8787, 0.1226, 0.3872], ["Si", 0.6322, 0.8718, 0.3879], ["Si", 0.8811, 0.6224, 0.384], ["Si", 0.0011, 0.2479, 0.3422], ["Si", 0.2479, 0.0016, 0.3401], ["Si", 0.0015, 0.7479, 0.3402], ["Si", 0.247, 0.4998, 0.3402], ["Si", 0.5033, 0.2499, 0.3406], ["Si", 0.7504, 0.0013, 0.3429], ["Si", 0.5071, 0.7532, 0.3408], ["Si", 0.7501, 0.501, 0.3413], ["Si", 0.125, 0.125, 0.2978], ["Si", 0.375, 0.375, 0.2978], ["Si", 0.125, 0.625, 0.2978], ["Si", 0.375, 0.875, 0.2978], ["Si", 0.625, 0.125, 0.2978], ["Si", 0.875, 0.375, 0.2978], ["Si", 0.625, 0.625, 0.2978], ["Si", 0.875, 0.875, 0.2978], ["Si", 0.0, 0.0, 0.2553], ["Si", 0.25, 0.25, 0.2553], ["Si", 0.0, 0.5, 0.2553], ["Si", 0.25, 0.75, 0.2553], ["Si", 0.5, 0.0, 0.2553], ["Si", 0.75, 0.25, 0.2553], ["Si", 0.5, 0.5, 0.2553], ["Si", 0.75, 0.75, 0.2553], ["Si", 0.125, 0.375, 0.2127], ["Si", 0.375, 0.125, 0.2127], ["Si", 0.125, 0.875, 0.2127], ["Si", 0.375, 0.625, 0.2127], ["Si", 0.625, 0.375, 0.2127], ["Si", 0.875, 0.125, 0.2127], ["Si", 0.625, 0.875, 0.2127], ["Si", 0.875, 0.625, 0.2127], ["Si", 0.0, 0.25, 0.1702], ["Si", 0.25, 0.0, 0.1702], ["Si", 0.0, 0.75, 0.1702], ["Si", 0.25, 0.5, 0.1702], ["Si", 0.5, 0.25, 0.1702], ["Si", 0.75, 0.0, 0.1702], ["Si", 0.5, 0.75, 0.1702], ["Si", 0.75, 0.5, 0.1702], ["Si", 0.125, 0.125, 0.1276], ["Si", 0.375, 0.375, 0.1276], ["Si", 0.125, 0.625, 0.1276], ["Si", 0.375, 0.875, 0.1276], ["Si", 0.625, 0.125, 0.1276], ["Si", 0.875, 0.375, 0.1276], ["Si", 0.625, 0.625, 0.1276], ["Si", 0.875, 0.875, 0.1276], ["Si", 0.9979, 0.0002, 0.0848], ["Si", 0.247, 0.2524, 0.0837], ["Si", 0.0004, 0.5002, 0.0832], ["Si", 0.2466, 0.7523, 0.0834], ["Si", 0.4981, 0.0015, 0.0833], ["Si", 0.75, 0.2481, 0.0845], ["Si", 0.4953, 0.504, 0.0866], ["Si", 0.7478, 0.752, 0.0854], ["Si", 0.1228, 0.3755, 0.038], ["Si", 0.3698, 0.1259, 0.0403], ["Si", 0.1152, 0.8731, 0.0402], ["Si", 0.3765, 0.6291, 0.0418], ["Si", 0.615, 0.3727, 0.046], ["Si", 0.8724, 0.1215, 0.0407], ["Si", 0.6233, 0.8735, 0.0411], ["Si", 0.8708, 0.6273, 0.0423], ["Si", 0.0143, 0.2231, 0.9969], ["Si", 0.2248, 0.0152, 0.9993], ["Si", 0.9671, 0.7695, 0.9964], ["Si", 0.273, 0.4903, 0.9987], ["Si", 0.477, 0.2752, 0.9999], ["Si", 0.7609, 0.9813, 0.9978], ["Si", 0.5191, 0.7316, 0.9972], ["Si", 0.7247, 0.5101, 0.006], ["La", 0.3553, 0.7028, 0.7233], ["O", 0.0225, 0.5252, 0.4739], ["O", 0.845, 0.0904, 0.879], ["O", 0.4195, 0.0177, 0.5581], ["O", 0.0356, 0.5199, 0.6473], ["La", 0.0666, 0.9837, 0.5936], ["La", 0.352, 0.1826, 0.6069], ["O", 0.8657, 0.8779, 0.9811], ["O", 0.4349, 0.6107, 0.7843], ["O", 0.1883, 0.2895, 0.6408], ["O", 0.6023, 0.2825, 0.8676], ["O", 0.6385, 0.536, 0.5472], ["La", 0.0431, 0.5463, 0.7231], ["O", 0.5538, 0.7757, 0.714], ["O", 0.8088, 0.2402, 0.7863], ["La", 0.2419, 0.5019, 0.6286], ["La", 0.3874, 0.3264, 0.7115], ["O", 0.2493, 0.5067, 0.7061], ["O", 0.0188, 0.9618, 0.7429], ["O", 0.0517, 0.4497, 0.7909], ["O", 0.919, 0.3504, 0.5605], ["O", 0.194, 0.8466, 0.5512], ["La", 0.0271, 0.2422, 0.7774], ["La", 0.6114, 0.1006, 0.5274], ["O", 0.38, 0.6691, 0.6454], ["La", 0.8198, 0.4922, 0.5176], ["O", 0.5868, 0.4162, 0.7322], ["O", 0.2297, 0.5537, 0.9555], ["O", 0.1682, 0.1353, 0.5536], ["O", 0.653, 0.8851, 0.5355], ["O", 0.7144, 0.5492, 0.6495], ["La", 0.2465, 0.5544, 0.8207], ["La", 0.1435, 0.6411, 0.5246], ["La", 0.1368, 0.8803, 0.8058], ["O", 0.7363, 0.0415, 0.7094], ["La", 0.8218, 0.8418, 0.7632], ["O", 0.9601, 0.261, 0.9513], ["La", 0.3894, 0.3525, 0.9002], ["O", 0.8441, 0.4945, 0.8837], ["O", 0.9015, 0.0603, 0.5438], ["Ca", 0.8902, 0.9453, 0.6781], ["O", 0.3733, 0.8753, 0.4381], ["Ca", 0.5641, 0.7072, 0.5078], ["O", 0.3197, 0.9254, 0.7503], ["O", 0.8843, 0.8743, 0.4442], ["Ca", 0.6774, 0.6086, 0.7171], ["O", 0.1233, 0.1215, 0.9833], ["O", 0.7015, 0.036, 0.9554], ["La", 0.7315, 0.256, 0.7227], ["Ca", 0.7485, 0.2399, 0.9276], ["La", 0.1954, 0.0462, 0.7014], ["O", 0.4955, 0.0488, 0.4696], ["La", 0.913, 0.5911, 0.8276], ["O", 0.4898, 0.2673, 0.5527], ["La", 0.1155, 0.1361, 0.8978], ["O", 0.1564, 0.685, 0.7687], ["O", 0.4997, 0.548, 0.8701], ["O", 0.4106, 0.6541, 0.5536], ["O", 0.2278, 0.7065, 0.4648], ["O", 0.3342, 0.1504, 0.8905], ["La", 0.2166, 0.7614, 0.9149], ["O", 0.4798, 0.7805, 0.9514], ["La", 0.352, 0.1457, 0.8127], ["La", 0.4797, 0.0157, 0.9277], ["La", 0.3733, 0.8313, 0.5945], ["O", 0.7541, 0.7021, 0.4747], ["La", 0.4115, 0.4294, 0.5188], ["O", 0.3027, 0.7682, 0.8482], ["La", 0.6648, 0.5853, 0.9117], ["O", 0.7071, 0.7585, 0.8774], ["O", 0.0608, 0.021, 0.4696], ["O", 0.897, 0.8585, 0.6112], ["La", 0.5454, 0.5392, 0.612], ["O", 0.0096, 0.0931, 0.6543], ["O", 0.5119, 0.9844, 0.8604], ["O", 0.3673, 0.3582, 0.8227], ["O", 0.5301, 0.2315, 0.9547], ["O", 0.2783, 0.9576, 0.9563], ["O", 0.7695, 0.4444, 0.9633], ["O", 0.1387, 0.1097, 0.8247], ["O", 0.624, 0.619, 0.9885], ["La", 0.2752, 0.0155, 0.5026], ["O", 0.4115, 0.1334, 0.6797], ["La", 0.6805, 0.1141, 0.8292], ["O", 0.9297, 0.6543, 0.5502], ["La", 0.5264, 0.7791, 0.8309], ["O", 0.248, 0.9636, 0.6349], ["O", 0.0978, 0.611, 0.8731], ["La", 0.5324, 0.9869, 0.7247], ["O", 0.426, 0.3821, 0.6384], ["O", 0.3746, 0.3818, 0.9842], ["O", 0.2317, 0.2223, 0.4724], ["O", 0.2306, 0.2129, 0.7476], ["O", 0.0902, 0.9147, 0.8873], ["La", 0.9849, 0.3, 0.6364], ["La", 0.8505, 0.8565, 0.5297], ["O", 0.9324, 0.814, 0.8231], ["La", 0.8819, 0.6536, 0.6269], ["O", 0.8777, 0.3738, 0.4424], ["La", 0.0265, 0.4786, 0.9273], ["O", 0.3801, 0.3791, 0.4391], ["O", 0.5332, 0.1765, 0.7702], ["O", 0.7419, 0.6281, 0.7854], ["O", 0.6452, 0.9203, 0.79], ["O", 0.7285, 0.2243, 0.4765], ["O", 0.5248, 0.545, 0.4651], ["O", 0.8801, 0.7167, 0.702], ["La", 0.8766, 0.889, 0.8941], ["O", 0.1668, 0.3479, 0.8963], ["La", 0.0092, 0.2146, 0.5128], ["La", 0.566, 0.4375, 0.8077], ["O", 0.0107, 0.7135, 0.952], ["O", 0.2308, 0.465, 0.5535], ["O", 0.9342, 0.3361, 0.7098]]}, "structure_after_r2scan": {"lattice_angstrom": [[10.88, 0.0, 0.0], [0.0, 10.88, 0.0], [0.0, 0.0, 31.966]], "sites_fractional": [["Si", 0.9898, 0.9746, 0.4275], ["Si", 0.2734, 0.2699, 0.4253], ["Si", 0.9829, 0.4798, 0.427], ["Si", 0.2796, 0.7635, 0.422], ["Si", 0.4748, 0.9859, 0.4253], ["Si", 0.772, 0.2649, 0.4292], ["Si", 0.4894, 0.482, 0.4232], ["Si", 0.7809, 0.7666, 0.4284], ["Si", 0.1265, 0.375, 0.3847], ["Si", 0.3718, 0.1235, 0.3817], ["Si", 0.1276, 0.8699, 0.3833], ["Si", 0.3862, 0.6254, 0.3804], ["Si", 0.632, 0.3697, 0.3845], ["Si", 0.8797, 0.1219, 0.3863], ["Si", 0.6309, 0.8767, 0.3878], ["Si", 0.8785, 0.6234, 0.384], ["Si", 0.0009, 0.2488, 0.3416], ["Si", 0.2463, 0.9993, 0.3398], ["Si", 0.0015, 0.7476, 0.3403], ["Si", 0.2502, 0.5017, 0.3407], ["Si", 0.5023, 0.2496, 0.3407], ["Si", 0.7505, 0.0022, 0.3422], ["Si", 0.5085, 0.7552, 0.3405], ["Si", 0.7501, 0.5006, 0.341], ["Si", 0.125, 0.125, 0.2978], ["Si", 0.375, 0.375, 0.2978], ["Si", 0.125, 0.625, 0.2978], ["Si", 0.375, 0.875, 0.2978], ["Si", 0.625, 0.125, 0.2978], ["Si", 0.875, 0.375, 0.2978], ["Si", 0.625, 0.625, 0.2978], ["Si", 0.875, 0.875, 0.2978], ["Si", 0.0, 0.0, 0.2553], ["Si", 0.25, 0.25, 0.2553], ["Si", 0.0, 0.5, 0.2553], ["Si", 0.25, 0.75, 0.2553], ["Si", 0.5, 0.0, 0.2553], ["Si", 0.75, 0.25, 0.2553], ["Si", 0.5, 0.5, 0.2553], ["Si", 0.75, 0.75, 0.2553], ["Si", 0.125, 0.375, 0.2127], ["Si", 0.375, 0.125, 0.2127], ["Si", 0.125, 0.875, 0.2127], ["Si", 0.375, 0.625, 0.2127], ["Si", 0.625, 0.375, 0.2127], ["Si", 0.875, 0.125, 0.2127], ["Si", 0.625, 0.875, 0.2127], ["Si", 0.875, 0.625, 0.2127], ["Si", 0.0, 0.25, 0.1702], ["Si", 0.25, 0.0, 0.1702], ["Si", 0.0, 0.75, 0.1702], ["Si", 0.25, 0.5, 0.1702], ["Si", 0.5, 0.25, 0.1702], ["Si", 0.75, 0.0, 0.1702], ["Si", 0.5, 0.75, 0.1702], ["Si", 0.75, 0.5, 0.1702], ["Si", 0.125, 0.125, 0.1276], ["Si", 0.375, 0.375, 0.1276], ["Si", 0.125, 0.625, 0.1276], ["Si", 0.375, 0.875, 0.1276], ["Si", 0.625, 0.125, 0.1276], ["Si", 0.875, 0.375, 0.1276], ["Si", 0.625, 0.625, 0.1276], ["Si", 0.875, 0.875, 0.1276], ["Si", 0.9991, 0.9992, 0.0849], ["Si", 0.2474, 0.252, 0.0834], ["Si", 0.0006, 0.4999, 0.0835], ["Si", 0.2487, 0.7505, 0.0836], ["Si", 0.4992, 0.0006, 0.0834], ["Si", 0.7494, 0.2487, 0.0847], ["Si", 0.496, 0.5031, 0.0865], ["Si", 0.7481, 0.7516, 0.0862], ["Si", 0.1234, 0.3775, 0.0379], ["Si", 0.3717, 0.1245, 0.04], ["Si", 0.1174, 0.8705, 0.0406], ["Si", 0.3779, 0.6274, 0.0415], ["Si", 0.6163, 0.3736, 0.0455], ["Si", 0.872, 0.1215, 0.0417], ["Si", 0.625, 0.8719, 0.0417], ["Si", 0.8699, 0.6267, 0.0435], ["Si", 0.0129, 0.2245, 0.9983], ["Si", 0.2231, 0.0151, 0.9994], ["Si", 0.9687, 0.7653, 0.9979], ["Si", 0.2744, 0.4896, 0.9975], ["Si", 0.4785, 0.2749, 0.9995], ["Si", 0.7659, 0.9778, 0.999], ["Si", 0.5214, 0.7304, 0.9975], ["Si", 0.7254, 0.513, 0.0054], ["La", 0.3335, 0.7192, 0.7208], ["O", 0.0177, 0.5291, 0.4732], ["O", 0.825, 0.102, 0.8761], ["O", 0.4064, 0.039, 0.5602], ["O", 0.0142, 0.5282, 0.6457], ["La", 0.06, 0.965, 0.5938], ["La", 0.3369, 0.1963, 0.609], ["O", 0.8701, 0.8748, 0.9824], ["O", 0.4175, 0.6231, 0.7796], ["O", 0.1707, 0.2971, 0.6428], ["O", 0.5951, 0.3095, 0.8685], ["O", 0.6821, 0.603, 0.5576], ["La", 0.0184, 0.5559, 0.7216], ["O", 0.5292, 0.795, 0.712], ["O", 0.7809, 0.254, 0.7837], ["La", 0.2247, 0.5129, 0.6287], ["La", 0.3613, 0.3403, 0.7114], ["O", 0.2279, 0.5231, 0.705], ["O", 0.9927, 0.9756, 0.7422], ["O", 0.0305, 0.4633, 0.7896], ["O", 0.8953, 0.3528, 0.5602], ["O", 0.2016, 0.8496, 0.5491], ["La", 0.9987, 0.255, 0.7797], ["La", 0.6036, 0.1057, 0.5288], ["O", 0.3767, 0.669, 0.6426], ["La", 0.8184, 0.5065, 0.5162], ["O", 0.5619, 0.4275, 0.73], ["O", 0.2331, 0.5514, 0.9539], ["O", 0.1397, 0.1275, 0.5538], ["O", 0.6163, 0.8885, 0.5364], ["O", 0.6896, 0.5368, 0.6508], ["La", 0.2319, 0.5662, 0.8178], ["La", 0.1428, 0.6444, 0.5241], ["La", 0.1174, 0.8912, 0.8061], ["O", 0.7065, 0.0656, 0.7002], ["La", 0.8064, 0.8522, 0.7609], ["O", 0.9611, 0.2569, 0.9519], ["La", 0.3854, 0.3518, 0.8973], ["O", 0.846, 0.4747, 0.8819], ["O", 0.8566, 0.0559, 0.5415], ["Ca", 0.8565, 0.9539, 0.6725], ["O", 0.3737, 0.8757, 0.4398], ["Ca", 0.5486, 0.7028, 0.5078], ["O", 0.2953, 0.9526, 0.7534], ["O", 0.8833, 0.8734, 0.4437], ["Ca", 0.6489, 0.6224, 0.7149], ["O", 0.1222, 0.1231, 0.9864], ["O", 0.7092, 0.031, 0.9559], ["La", 0.7128, 0.2742, 0.7184], ["Ca", 0.7534, 0.2384, 0.927], ["La", 0.1682, 0.0548, 0.7007], ["O", 0.4908, 0.0576, 0.4695], ["La", 0.8932, 0.6061, 0.8297], ["O", 0.4888, 0.2966, 0.5554], ["La", 0.1211, 0.1301, 0.8998], ["O", 0.1358, 0.7006, 0.7669], ["O", 0.49, 0.5627, 0.8659], ["O", 0.4014, 0.6403, 0.5527], ["O", 0.2362, 0.6948, 0.4635], ["O", 0.3408, 0.1447, 0.8846], ["La", 0.2033, 0.765, 0.9143], ["O", 0.4732, 0.7905, 0.9546], ["La", 0.3212, 0.1582, 0.8062], ["La", 0.4809, 0.0123, 0.9304], ["La", 0.3762, 0.8329, 0.5939], ["O", 0.7396, 0.7073, 0.4728], ["La", 0.3694, 0.409, 0.5138], ["O", 0.2963, 0.7817, 0.8486], ["La", 0.6622, 0.5529, 0.9078], ["O", 0.725, 0.7228, 0.8761], ["O", 0.056, 0.0274, 0.469], ["O", 0.8714, 0.8568, 0.6088], ["La", 0.5334, 0.5239, 0.6059], ["O", 0.9949, 0.0886, 0.6495], ["O", 0.5629, 0.9599, 0.8713], ["O", 0.3509, 0.3705, 0.82], ["O", 0.5335, 0.2293, 0.9549], ["O", 0.2669, 0.9666, 0.9537], ["O", 0.7774, 0.4436, 0.9644], ["O", 0.1166, 0.1171, 0.8258], ["O", 0.6247, 0.6184, 0.9854], ["La", 0.2646, 0.0237, 0.504], ["O", 0.383, 0.1416, 0.6791], ["La", 0.6602, 0.1274, 0.8288], ["O", 0.9402, 0.6637, 0.548], ["La", 0.5233, 0.7745, 0.8323], ["O", 0.2302, 0.9358, 0.6378], ["O", 0.0888, 0.6165, 0.872], ["La", 0.5122, 0.0035, 0.7244], ["O", 0.4035, 0.3859, 0.6398], ["O", 0.3764, 0.3806, 0.9836], ["O", 0.2404, 0.2346, 0.4736], ["O", 0.2, 0.2262, 0.7469], ["O", 0.0674, 0.917, 0.8892], ["La", 0.9705, 0.3024, 0.6353], ["La", 0.8168, 0.8491, 0.5334], ["O", 0.9121, 0.829, 0.8217], ["La", 0.8493, 0.6477, 0.6233], ["O", 0.8774, 0.3735, 0.4411], ["La", 0.0243, 0.4748, 0.9259], ["O", 0.3791, 0.3787, 0.4333], ["O", 0.51, 0.1912, 0.7695], ["O", 0.723, 0.6368, 0.7835], ["O", 0.6294, 0.9367, 0.7875], ["O", 0.7333, 0.2207, 0.4757], ["O", 0.5263, 0.5236, 0.4703], ["O", 0.8512, 0.7265, 0.6983], ["La", 0.8477, 0.9006, 0.8927], ["O", 0.1677, 0.3422, 0.8973], ["La", 0.9718, 0.205, 0.5142], ["La", 0.5504, 0.4447, 0.8036], ["O", 0.0137, 0.7012, 0.9553], ["O", 0.21, 0.458, 0.5549], ["O", 0.9195, 0.3411, 0.7088]]}, "definitions": "The barrier for holes is the channel's valence edge less the insulator's, and that for electrons is the insulator's conduction edge less the channel's. By our own rule, the glass's valence edge passes over one filled level for every 20 anions, which in oxides usually puts it 0.2 to 0.7 eV under the highest, and with nitrogen can put it further. Its conduction edge passes over up to as many empty levels that are spread over fewer than ten atoms.", "run_times": ["r²SCAN and HSE06 on the channel's crystal in our DFT code (8 atoms): 26 s on 16 vCPUs (Intel Xeon).", "melt, quench and vibrations of the glass with PET-MAD, 6 runs (93 atoms): 1,670 to 1,795 s each on 4 vCPUs (AMD EPYC).", "r²SCAN relaxation of the glass in our DFT code, 6 runs (93 atoms): 299 to 1,258 s each on 16 vCPUs (AMD EPYC, Intel Xeon).", "levels of the glass in our DFT code, once with HSE06 and twice with dielectric-dependent PBE0, 6 runs (93 atoms): 325 to 815 s each on 16 vCPUs (AMD EPYC, Intel Xeon).", "melt and quench of the insulator on the channel with PET-MAD, 10 runs (202 atoms): 505 to 1,480 s each on 16 vCPUs (AMD EPYC, Intel Xeon).", "r²SCAN relaxation of the stack in our DFT code, 10 runs (202 atoms): 169 to 538 s each on 16 vCPUs (AMD EPYC, Intel Xeon)."]}